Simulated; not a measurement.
{"formula": "Sc4Ir7Ga6", "space_group": "Im-3m", "property": "orbital make-up of the electronic states", "method": {"name": "r²SCAN, with Löwdin's projections of the states", "program": "our DFT code", "known_error": "In our tests on 61 crystals, our DFT code and VASP agreed within 0.05 eV on a centre and 1 point on a share nine times in ten, but another choice of orbitals often changes a share by 10 to 60% of itself, and typically moves a centre by 0.1 eV, or by 0.3 for an early metal's d and 0.7 for a metal's p."}, "notes": ["Our DFT code projects the states on free atoms' orbitals, made orthogonal by Löwdin's method, and our own script averages over energy, so counts and shares are approximate.", "A shell's centre is the mean energy of the middle 80% of its filled states, over all its element's atoms, and its marks are the means around their 10% and 90% points. Its count includes its share of the bonds, so a formally empty shell has one too.", "Energies are from the Fermi level, and states are counted down to −12 eV, or −17 for Sc 3d, Ga 4s and Ga 4p. A shell may have gaps between its marks, so its centre is a mean and needn't be a level. Weight in a distant band can pull a mark far out, and the centre too.", "Densities of states are of both spins, and are converged to about 5%, except beside narrow peaks and in dips. Those at the Fermi level are averaged over about 0.1 eV, so beside a steep edge they take in its tail.", "The rest of the states lies in shells that aren't named, such as most elements' outer s, or in no orbital, as between the atoms. Most metals' empty p shells aren't projected on, so their neighbours' counts and shares take in part of that weight.", "The d shell of Sc is wide enough to take in part of the neighbours' states, so its weight in the filled states and at the Fermi level can be too high.", "These states are calculated without spin–orbit coupling, which would split Ir 5d."], "values": {"filled_shells": {"Sc 3d": {"electrons_per_atom": 1.8, "centre_eV": -2.51, "lower_mark_eV": -5.9, "upper_mark_eV": -0.4}, "Ir 5d": {"electrons_per_atom": 8.0, "centre_eV": -2.74, "lower_mark_eV": -4.9, "upper_mark_eV": -0.8}, "Ga 4s": {"electrons_per_atom": 1.2, "centre_eV": -6.89, "lower_mark_eV": -9.2, "upper_mark_eV": -2.1}, "Ga 4p": {"electrons_per_atom": 2.3, "centre_eV": -3.24, "lower_mark_eV": -6.7, "upper_mark_eV": -0.5}}, "states_at_the_fermi_level_per_eV_per_atom": 0.36, "mean_states_per_eV_per_atom_in_ranges_from_the_fermi_level": {"−1.5 to 0 eV": 0.79, "−0.3 to 0 eV": 0.56, "0 to 0.3 eV": 0.43, "0 to 1.5 eV": 0.35}, "shares_at_the_fermi_level_percent": {"Ir 5d": 34, "Ga 4p": 32, "Sc 3d": 21, "Ga 4s": 3, "the rest": 10}, "states_at_the_fermi_level_per_eV_per_atom_of_its_element": {"Sc 3d": 0.32, "Ir 5d": 0.3, "Ga 4s": 0.032, "Ga 4p": 0.33}}, "structure": {"cell": {"a": 8.15}, "sites": [["Sc", "8c", 0.25, 0.25, 0.25], ["Ir", "2a", 0, 0, 0], ["Ir", "12d", 0.25, 0, 0.5], ["Ga", "12e", 0.3083, 0, 0]], "relaxed_in": "r²SCAN", "starting_structure": "a calculated one from the Alexandria database"}, "ground_state": {"method": "r²SCAN", "program": "our DFT code", "energy_above_hull_meV_per_atom": 13, "magnetic_order": "none"}, "notes_on_the_results": {"notes": ["Within 1.5 eV of the Fermi level the density of states, per eV and atom and averaged over about 0.1 eV, is highest (1.27) at −0.70 eV. It stays above half of that from −0.88 to −0.18 eV. Unaveraged, it is under 0.002, as in a gap or a very light band, from about +1.18 to +1.43 eV."]}, "run_times": {"this_property": ["Our DFT code, r²SCAN single point with density of states (17 atoms, 6×6×6 k-mesh, 12×12×12 k-mesh for the density of states): 23 s on 16 vCPUs (AMD EPYC)."]}}